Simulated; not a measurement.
{"formula": "LuTiGe", "space_group": "P4/nmm", "property": "relaxed structure and formation energy", "method": {"name": "r²SCAN", "program": "dft", "known_error": "On alloys and other crystals with few anions or none in our tests, it missed measured formation enthalpies by 0.05 eV per atom and volumes by 1.5% on average. Its competing phases and elements may have used one too. Put on one zero, their energies agreed within 0.13 meV per atom in nine of ten, but about one magnetic run in fifty ended in another state."}, "notes": ["A learned potential took the relaxation's first steps, and DFT finished it. No distortion of lower symmetry was looked for, except any that an order of spins or orbitals brings, so the crystal may be unstable against one.", "The hull is built from a list of measured and predicted phases of these elements, in the same method. Most of those were relaxed by a learned potential and then loosely by DFT, which in a few left the potential's cell as it was.", "In our tests the cohesive energies of 22 transition metals missed by 0.4 eV per atom on average, and a compound carries its elements' errors in proportion.", "The states at the Fermi level are averaged over about 0.1 eV.", "r²SCAN can give a metal moments that are too large, or that the real one lacks, and can choose the wrong order."], "caution": "Some of these results are doubtful; see the notes after them.", "values": {"formation_energy_eV_per_atom": -0.784, "energy_above_hull_meV_per_atom": 0, "cohesive_energy_eV_per_atom": 5.08, "band_gap_eV": 0.0, "states_at_fermi_level_per_eV_per_atom": 0.4, "unenhanced_sommerfeld_coefficient_mJ_per_K2_per_mol_of_atoms": 0.95, "density_g_per_cm3": 8.22, "volume_Å3_per_atom": 19.89, "magnetic_order": "ferromagnetic", "kind_of_order_is_decided_in_this_method": true, "net_moment_μB_per_formula_unit": 0.52, "dimensions_of_bonding": 3, "is_polar": false, "nearest_neighbours_Å": {"Ti–Ge": 2.75, "Lu–Ge": 2.91}, "neighbours": {"Lu": "5 Ge (4 at 2.91 and 1 at 3.01 Å), 4 Ti at 3.28 Å and 4 Lu at 3.64 Å", "Ti": "4 Ge at 2.75 Å, 4 Ti at 2.82 Å and 4 Lu at 3.28 Å", "Ge": "4 Ti at 2.75 Å and 5 Lu (4 at 2.91 and 1 at 3.01 Å)"}, "shortest_distances_of_other_pairs_Å": {"Ge–Ge": 3.99}, "lowest_mixture_of_other_formulas": [{"formula": "Lu5Ge3", "space_group": "P6_3/mcm", "share_of_atoms": 0.533, "formation_energy_eV_per_atom": -0.871, "structure_is_from": "the Materials Project"}, {"formula": "Ti2Ge", "space_group": "P-62m", "share_of_atoms": 0.4, "formation_energy_eV_per_atom": -0.67, "structure_is_from": "Alexandria"}, {"formula": "Ti", "share_of_atoms": 0.067}], "energy_above_that_mixture_meV_per_atom": -51}, "structure": {"origin_choice": 2, "cell": {"a": 3.986, "c": 7.513}, "sites": [["Lu", "2c", 0.25, 0.25, 0.3471], ["Ti", "2a", 0.75, 0.25, 0], ["Ge", "2c", 0.25, 0.25, 0.7483]], "relaxed_in": "r²SCAN", "before_relaxation": {"source": "a calculated one from the Materials Project", "space_group": "P4/nmm", "origin_choice": 2, "cell": {"a": 3.985, "c": 7.518}, "sites": [["Lu", "2c", 0.25, 0.25, 0.3469], ["Ti", "2a", 0.75, 0.25, 0], ["Ge", "2c", 0.25, 0.25, 0.7482]]}}, "notes_on_the_results": {"notes": ["The formation energy is relative to hcp Lu (ferromagnetic in r²SCAN, unlike the real metal; the moments lower it by about 25 meV per atom), ω-Ti (lower in r²SCAN than its usual form) and diamond Ge.", "Learned potentials relaxed some other structures of this formula and put them higher, and DFT didn't calculate them, so one may still be lower. The nearest is in space group I4/mmm, and is estimated to lie about 30 meV per atom higher.", "The relaxed crystal is itself among the listed phases, one from the Materials Project, and the Materials Project or the COD lists a sample in its space group."]}, "run_times": {"relaxation_and_ground_state": ["r²SCAN single point, 11 runs: from 10 s (6 atoms, 384 k-points, light settings) to 34 s (6 atoms, 1,024 k-points, spin-polarised) on 4 vCPUs (AMD EPYC), summing to 3.6 min.", "r²SCAN single point, 8 runs (spin-polarised): from 12 s (12 atoms, 200 k-points, light settings) to 82 s (24 atoms, 256 k-points) on 16 vCPUs (AMD EPYC), summing to 3.6 min.", "r²SCAN relaxation, 3 runs (spin-polarised, 5 steps): from 16 s (6 atoms, 384 k-points) to 55 s (24 atoms, 80 k-points) on 16 vCPUs (AMD EPYC), summing to 88 s.", "r²SCAN single point (6 atoms, 384 k-points, spin-polarised, light settings): 3.1 min on 4 vCPUs (AMD EPYC).", "r²SCAN single point with band energies (6 atoms, 1,024 k-points, bands at 175 k-points, spin-polarised): 18 s on 16 vCPUs (AMD EPYC).", "Together these used 1.9 vCPU-hours."]}}